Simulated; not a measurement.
{"formula": "Cu2MgSiTe4", "space_group": "I-42m", "property": "point defect", "of": {"defect": "Li on Mg's site"}, "method": {"name": "r²SCAN+rVV10 supercell at one k-point, searched from several starting structures in PBEsol, corrected for its size, and set against HSE06's band edges", "program": "VASP 6.6.1, with our DFT code for the band edges and the permittivity, and pydefect 0.10.1 for the correction", "known_error": "Twenty-four acceptors' levels were 0.26 eV from measured ones on average, and mostly too deep; formation energies were 0.5 eV off for Schottky and Frenkel pairs, nearly all in halides, and a like calculation of neutral oxygen vacancies was 0.8 eV off."}, "notes": ["Charges from +1 to −1 were calculated, in a supercell of 48 atoms whose images lie 11.3 Å apart. There, at one mean-value k-point, away from Γ, VASP relaxed eight defect structures with PBEsol, and then, with r²SCAN+rVV10, the best at each charge that the defect held. A relaxation stops, often at its first step in the second functional, once it is predicted to gain under 4 meV more in the first or 8 meV in the second, and that gain is counted. One that runs out of steps may have up to 50 meV left. The size correction (after Kumagai and Oba) uses a static permittivity of 10.5 to 11.1 by axis.", "Only the nearest neighbours are listed, so longer bonds may be left out.", "The remaining notes are on the crystal's structure and ground state.", "r²SCAN+rVV10 puts Cu's and Ag's filled d levels too high, so such a compound's gap is typically 0.6 to 1.1 eV too narrow, and can close.", "With spin–orbit coupling a gap in r²SCAN+rVV10 is usually too narrow, so it needn't be nearer the real one than the gap without."], "values": {"host_band_gap_eV": 1.56, "stable_charges": [0, -1], "transition_levels": [{"charges": "0/-1", "above_valence_band_eV": 0.07, "below_conduction_band_eV": 1.49, "kind": "shallow acceptor"}], "formation_energy_with_fermi_level_at_valence_band_top_eV": {"0": 0.53, "-1": 0.6}, "formation_energy_with_fermi_level_in_mid_gap_eV": -0.18, "growth_for_these_energies": {"favours_the_defect": "most", "chemical_potentials_from_elements_at_0_K_eV": {"Li": -1.77, "Mg": -1.91}, "in_equilibrium_with": ["the phases into which the crystal would decompose, in its place", "solid Cu₄Si from our own calculations", "solid MgTe from the Materials Project", "solid Si₂Te₃ from our own calculations", "solid Cu₃SiTe₄ from Alexandria", "solid LiSiTe₂ (structure by analogy)"]}}, "structure": {"cell": {"a": 6.11, "c": 11.741}, "sites": [["Cu", "4d", 0, 0.5, 0.25], ["Mg", "2a", 0, 0, 0], ["Si", "2b", 0, 0, 0.5], ["Te", "8i", 0.232, 0.232, 0.3667]], "relaxed_in": "r²SCAN+rVV10", "starting_structure": "a calculated one, made by putting other elements into a structure from the Materials Project or the Crystallography Open Database and relaxing it with the learned potential PET-OMat"}, "ground_state": {"method": "r²SCAN+rVV10", "program": "our DFT code", "energy_above_hull_meV_per_atom": 25, "magnetic_order": "none"}, "notes_on_the_results": {"notes": ["Aligned by the mean electrostatic potential, HSE06's valence-band top lies 0.45 eV below r²SCAN+rVV10's, and its conduction-band bottom 0.09 eV above r²SCAN+rVV10's, whose gap is 1.02 eV with the supercell's settings. These values leave out spin–orbit coupling, which narrows the ground state's gap by 0.15 eV. Unless it is said below, a deep level stays put while those edges move, so its depth changes by that edge's shift.", "The level (0/−1) is shallow: no deeper state of its hole was found by a search that began in PBEsol, and a hydrogen-like model with a calculated band mass of 0.58 free-electron masses binds it by roughly 0.07 eV.", "At a charge of −1, it has 4 Te at 2.73 Å, where Mg had 4 Te at 2.80 Å.", "These energies put the crystal 25 meV per atom above its competing phases of other formulas, which is within the functional's error, so it is taken as level with them, which narrows the chemical potentials' range or fixes them.", "With the Fermi level less than 0.97 eV below the conduction-band bottom its energy is below zero, so it would form until it had pushed the Fermi level back."]}, "run_times": {"this_property": ["Our DFT code, r²SCAN single point, 2 runs (8 atoms): 13 s (75 k-points) and 15 s (200 k-points) on 4 vCPUs (Intel Xeon).", "Our DFT code, r²SCAN single point with band energies, 3 runs (8 atoms): from 6 s (75 k-points, bands at 14 k-points) to 10 s (75 k-points, bands at 49 k-points) on 4 vCPUs, summing to 24 s.", "Our DFT code, HSE06 single point with band energies (8 atoms, 75 k-points, bands at 4 k-points): 74 s on 16 vCPUs (AMD EPYC).", "Our DFT code, r²SCAN DFPT Γ-point phonons, permittivity and Born charges with their ground state (8 atoms, 5×5×5 k-mesh, further k-points of its own for the field's response): 60 s on 16 vCPUs (AMD EPYC).", "pydefect, finite-size charge corrections, 7 runs: 2 s each on 4 vCPUs (AMD EPYC), summing to 14 s.", "Its runs, timed or not, include those on the perfect crystal, and any on an element, but not those behind its hull of competing phases."]}}